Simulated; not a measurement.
{"formula": "Ca8IrSn2", "space_group": "C2/m", "property": "relaxed structure and formation energy", "method": {"name": "r²SCAN", "program": "dft", "known_error": "On alloys and other crystals with few anions or none in our tests, it missed measured formation enthalpies by 0.05 eV per atom and volumes by 1.5% on average. Its competing phases and elements may have used any of our builds. Put on one zero, their energies agreed within 0.13 meV per atom in nine of ten, but about one magnetic run in fifty ended in another state."}, "notes": ["A learned potential took the relaxation's first steps, and DFT finished it. No distortion of lower symmetry was looked for, except any that an order of spins or orbitals brings, so the crystal may be unstable against one.", "The values with spin–orbit coupling rest on a further run, with no atom moved. All the others leave it out.", "The hull is built from a list of measured and predicted phases of these elements, in the same method. Most of those were relaxed by a learned potential and then loosely by DFT, which in a few left the potential's cell as it was.", "In our tests the cohesive energies of 22 transition metals missed by 0.4 eV per atom on average, and a compound carries its elements' errors in proportion.", "The states at the Fermi level are averaged over about 0.1 eV.", "A label such as Ca1 counts that element's sites, in the structure's order.", "The formation energy is relative to fcc Ca, fcc Ir and grey Sn.", "Our list of phases has no other structure of this formula, so none was compared.", "r²SCAN puts grey tin, the reference for Sn, about 0.1 eV per atom too far below white tin, the metal (against the real difference in Mehl et al., arXiv:2010.07168). So a metal's formation energy can be about 0.1 eV too high for each Sn atom, as our fit to measured intermetallics also finds, with a wide scatter. That changes its energy above the hull only where elemental Sn is a competing phase."], "values": {"formation_energy_eV_per_atom": -0.491, "energy_above_hull_meV_per_atom": 53, "cohesive_energy_eV_per_atom": 3.25, "band_gap_eV": 0.0, "states_at_fermi_level_per_eV_per_atom": 0.47, "unenhanced_sommerfeld_coefficient_mJ_per_K2_per_mol_of_atoms": 1.12, "density_g_per_cm3": 3.71, "volume_Å3_per_atom": 30.5, "magnetic_order": "none", "formation_energy_with_spin_orbit_eV_per_atom": -0.486, "band_gap_with_spin_orbit_eV": 0.0, "states_at_fermi_level_with_spin_orbit_per_eV_per_atom": 0.45, "dimensions_of_bonding": 3, "is_polar": false, "nearest_neighbours_Å": {"Ca–Ir": 2.89, "Ca–Sn": 3.22}, "neighbours": {"Ca1": "1 Ir at 2.90 Å, 6 Ca at 3.43 to 3.68 Å and 2 Sn at 3.44 Å", "Ca2": "1 Ir at 2.89 Å, 3 Sn (2 at 3.33 and 1 at 3.39 Å) and 6 Ca at 3.47 to 3.62 Å", "Ca3": "4 Sn (1 at 3.22, 2 at 3.36 and 1 at 3.97 Å) and 10 Ca at 3.52 to 4.07 Å", "Ca4": "2 Ir at 3.10 Å, 8 Ca (5 at 3.21 to 3.47 and 3 at 3.99 to 4.07 Å) and 1 Sn at 3.35 Å", "Ir": "8 Ca (2 at 2.89, 2 at 2.90 and 4 at 3.10 Å) [cube]", "Sn": "10 Ca (9 at 3.22 to 3.44 and 1 at 3.97 Å) [1 more Ca at 4.28 Å]"}, "lowest_mixture_of_other_formulas": [{"formula": "Ca2Sn", "space_group": "Pnma", "share_of_atoms": 0.545, "formation_energy_eV_per_atom": -0.766, "structure_is_from": "the Materials Project"}, {"formula": "Ca4Ir", "space_group": "I4_1/amd", "share_of_atoms": 0.455, "formation_energy_eV_per_atom": -0.276, "structure_is_by_analogy": true}], "energy_above_that_mixture_meV_per_atom": 53}, "structure": {"cell": {"a": 18.746, "b": 5.304, "c": 7.148, "beta": 109.24}, "sites": [["Ca", "4i", 0.0954, 0, 0.4124], ["Ca", "4i", 0.1448, 0, 0.9377], ["Ca", "4i", 0.2953, 0, 0.7239], ["Ca", "4i", 0.4806, 0, 0.2027], ["Ir", "2a", 0, 0, 0], ["Sn", "4i", 0.317, 0, 0.2957]], "relaxed_in": "r²SCAN", "before_relaxation": {"source": "a calculated one from the Alexandria database", "space_group": "C2/m", "cell": {"a": 18.75, "b": 5.335, "c": 7.154, "beta": 108.93}, "sites": [["Ca", "4i", 0.0952, 0, 0.4143], ["Ca", "4i", 0.1454, 0, 0.9403], ["Ca", "4i", 0.2953, 0, 0.7225], ["Ca", "4i", 0.4802, 0, 0.2041], ["Ir", "2a", 0, 0, 0], ["Sn", "4i", 0.3163, 0, 0.293]]}}, "notes_on_the_results": {"notes": ["No moments survive from a start with parallel spins."]}, "run_times": {"relaxation_and_ground_state": ["The learned potential PET-MAD, first guess at the structure, which DFT may not use (11 atoms): 12 s on 4 vCPUs (AMD EPYC).", "r²SCAN single point, 2 runs (11 atoms): 11 s (120 k-points, light settings) and 25 s (36 k-points, spin-polarised) on 4 vCPUs (AMD EPYC).", "r²SCAN single point, 2 runs (11 atoms): 11 s (315 k-points) and 15 s (120 k-points, spin-polarised, light settings) on 16 vCPUs (AMD EPYC).", "r²SCAN relaxation (11 atoms, 144 k-points, 5 steps): 11 s on 16 vCPUs (AMD EPYC).", "r²SCAN single point with band energies (11 atoms, 144 k-points, bands at 204 k-points): 34 s on 16 vCPUs (AMD EPYC).", "r²SCAN single point with density of states (11 atoms, 72 k-points, 576-point k-mesh for the density of states): 12 s on 16 vCPUs (AMD EPYC).", "r²SCAN+SOC single point with density of states (11 atoms, 72 k-points, 576-point k-mesh for the density of states): 45 s on 16 vCPUs (AMD EPYC).", "Together these used 37 vCPU-minutes."]}}